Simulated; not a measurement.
{"formula": "YNiSb", "space_group": "F-43m", "property": "shifts of the vibrations at Γ with pressure", "method": {"name": "harmonic modes at Γ, from force constants by perturbation theory in r²SCAN, in cells with 1% less and more volume, with the shape and atoms relaxed", "program": "The DFT code, with our own scripts for the modes and their slopes", "known_error": "In our tests on 14 insulators without moments, half of 62 measured slopes, all under 10 cm⁻¹ per GPa, were met within 0.4, and nine in ten within 1.1."}, "notes": ["A Grüneisen parameter is −d ln ν/d ln V, and a slope is that times the frequency over the bulk modulus, both at zero pressure and 0 K.", "In our tests, two codes' Grüneisen parameters differed by up to 0.15 for lines above 170 cm⁻¹, and mostly by up to 0.4 for those from 90 to 150, and none under 90 was compared. For a line near 90 cm⁻¹ that pressure softens fast, they were −5.9 and −4.4.", "Polar modes are taken at their transverse frequencies.", "The values leave out spin–orbit coupling."], "caution": "The crystal's structure or ground state is in some doubt; see the notes after the results.", "values": {"highest_mode_slope_cm-1_per_GPa": 3.5, "highest_mode_gruneisen_parameter": 1.74, "least_gruneisen_parameter_of_modes_from_50_cm-1": 1.74, "modes": [{"frequency_cm-1": 166, "symmetry": "T2", "allowed_in": "Raman and infrared", "gruneisen_parameter": 2.1, "slope_cm-1_per_GPa": 3.6, "kinetic_energy_and_motion": "Ni 55%, Sb 42%; stretches Ni–Sb"}, {"frequency_cm-1": 198, "symmetry": "T2", "allowed_in": "Raman and infrared", "gruneisen_parameter": 1.74, "slope_cm-1_per_GPa": 3.5, "kinetic_energy_and_motion": "Y 65%, Ni 23%"}], "bulk_modulus_GPa": 98}, "structure": {"cell": {"a": 6.33}, "sites": [["Y", "4a", 0, 0, 0], ["Ni", "4c", 0.25, 0.25, 0.25], ["Sb", "4b", 0.5, 0.5, 0.5]], "relaxed_in": "r²SCAN", "starting_structure": "a measured one from the Crystallography Open Database"}, "ground_state": {"method": "r²SCAN", "program": "dft", "energy_above_hull_meV_per_atom": 0, "magnetic_order": "none"}, "notes_on_the_results": {"notes": ["A separate calculation of its harmonic spectrum, by frozen waves, found no imaginary mode at its own wavevectors.", "The remaining notes are on the crystal's structure and ground state.", "Without spin–orbit coupling, a narrow gap in r²SCAN of a compound of Sb, Te, Hg or Tl can be too wide as well as too narrow."]}, "run_times": {"this_property": ["r²SCAN relaxation in a fixed cell, 3 runs (3 atoms, 9×9×9 k-mesh, 1 step): 6 to 7 s each on 4 vCPUs (AMD EPYC), summing to 19 s.", "r²SCAN DFPT Γ-point phonons with their ground state, 3 runs (3 atoms, 7×7×7 k-mesh): 10 to 12 s each on 4 vCPUs (AMD EPYC), summing to 33 s.", "Together these used 3.5 vCPU-minutes."]}}